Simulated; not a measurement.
{"formula": "Ag4Hg3Sn2Se9", "space_group": "P1", "property": "Mössbauer parameters", "of": {"nucleus": "119Sn"}, "method": {"name": "r²SCAN+rVV10", "program": "dft", "known_error": "In our tests its isomer shifts missed 27 measured ones by 0.12 mm/s on average, and its splittings were typically a quarter off, and too large for tin(II)."}, "notes": ["The parameters are for atoms at rest. Velocities are for the γ ray of 23.87 keV. The splitting has the sign of eQVzz, for the excited level's tabulated quadrupole moment Q of −132 mb (Stone, IAEA, INDC(NDS)-0833, 2021). A site's number counts its element's sites in the structure's order.", "The isomer shift is against CaSnO₃ or SnO₂, from the density at the nucleus by a straight line that is fitted to the measured shifts of 27 sites. How well it ranks similar crystals hasn't been tested.", "Spin–orbit coupling is left out, which can move the gradients at and beside Hg and Sn. In our tests it moved some heavy elements' by next to nothing, and Bi's in Bi₂Se₃ by over half.", "Where the asymmetry is near 1, the signs and Vzz's axis say little.", "The remaining notes are on the crystal's structure and ground state.", "r²SCAN+rVV10 puts Cu's and Ag's filled d levels too high, so such a compound's gap is typically 0.6 to 1.1 eV too narrow, and can close."], "caution": "The crystal's structure or ground state is in some doubt; see the notes after the results.", "values": {"sites": {"Sn1": {"isomer_shift_mm_per_s": 1.71, "quadrupole_splitting_mm_per_s": -0.55, "Vzz_1e21_V_per_m2": 6.05, "asymmetry": 0.82, "Vzz_axis": "at 86° to its shortest bond (to Se)"}, "Sn2": {"isomer_shift_mm_per_s": 1.74, "quadrupole_splitting_mm_per_s": -0.78, "Vzz_1e21_V_per_m2": 8.76, "asymmetry": 0.67, "Vzz_axis": "towards a neighbouring Se"}}, "mean_isomer_shift_mm_per_s": 1.72}, "structure": {"cell": {"a": 7.378, "b": 7.234, "c": 10.409, "alpha": 93.43, "beta": 89.21, "gamma": 119.06}, "sites": [["Ag", "1a", 0, 0, 0], ["Ag", "1a", 0.0659, 0.6698, 0.2767], ["Ag", "1a", 0.0318, 0.348, 0.6717], ["Ag", "1a", 0.3008, 0.6136, -0.1065], ["Hg", "1a", 0.3139, 0.4265, 0.3386], ["Hg", "1a", 0.8131, 0.8084, 0.5416], ["Hg", "1a", 0.6887, 0.0466, 0.2542], ["Sn", "1a", 0.3714, 1.0151, 0.6146], ["Sn", "1a", 0.6569, 0.3387, -0.0367], ["Se", "1a", -0.0422, 0.3379, 0.4113], ["Se", "1a", 0.0542, 0.0065, 0.729], ["Se", "1a", 0.4078, 0.6944, 0.658], ["Se", "1a", 0.3436, 1.0438, 0.3731], ["Se", "1a", 0.3401, 0.3562, 0.0456], ["Se", "1a", 0.6812, 0.366, 0.7123], ["Se", "1a", 0.6359, -0.0166, 0.0061], ["Se", "1a", 0.6955, 0.6849, 0.3146], ["Se", "1a", 1.0104, 0.649, 0.0267]], "relaxed_in": "r²SCAN+rVV10", "starting_structure": "a calculated one from the Materials Project"}, "ground_state": {"method": "r²SCAN+rVV10", "program": "dft", "energy_above_hull_meV_per_atom": 28, "magnetic_order": "none"}, "notes_on_the_results": {"notes": ["By Löwdin's projections, Sn1's valence shell holds 1.30 s and 2.05 p electrons, of which the p orbital along the axis of Vzz holds 0.68 electrons, and the two across it 0.69 each on average; Sn2's valence shell holds 1.30 s and 2.04 p electrons, of which the p orbital along the axis of Vzz holds 0.66 electrons, and the two across it 0.69 each on average. These counts move charge from anions to cations, so they compare only between sites with like neighbours, and to about 0.03 electron. In our tests an imbalance of under 0.2 electron followed the gradient poorly. In a few test crystals an s electron was worth about +3.6 mm/s of shift, and a p electron −0.4.", "The remaining notes are on the crystal's structure and ground state.", "The crystal's relaxation moved far from the starting structure."]}, "run_times": {"this_property": ["r²SCAN+rVV10 single point with electric field gradients (18 atoms, 90 k-points): 33 s on 16 vCPUs (AMD EPYC).", "r²SCAN+rVV10 single point (18 atoms, 90 k-points): 42 s on 16 vCPUs (AMD EPYC).", "Together these used 20 vCPU-minutes."]}}